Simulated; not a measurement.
{"formula": "Zn2Fe2OTe3", "space_group": "P-4m2", "property": "surface energy and band edges", "of": {"face": "(1 1 2)", "termination": "Fe, with Te at 0.53 Å, Zn at 1.06 Å and OTe at 2.00 Å beneath it as cut"}, "method": {"name": "r²SCAN on a slab", "program": "dft"}, "notes": ["The cut isn't flat, but goes round some atoms.", "The cut breaks 5.5 Fe–Te (2.60 Å), 2.8 Zn–O (2.12 Å) and 2.8 Zn–Te (2.61 Å) bonds per nm², for the two new faces together.", "The slab is bare and stoichiometric. A learned potential (PET-OMat) chose its cut and starting positions, from which r²SCAN relaxed it, with its middle held.", "The values leave out spin–orbit coupling.", "The remaining notes are on the crystal's structure and ground state.", "r²SCAN can choose the wrong magnetic order, or give one to a crystal that really has none."], "caution": "Some of these results are doubtful; see the notes after them.", "structure": {"cell": {"a": 3.979, "c": 11.568}, "sites": [["Zn", "2g", 0, 0.5, 0.064], ["Fe", "2g", 0, 0.5, 0.6454], ["O", "1a", 0, 0, 0], ["Te", "1d", 0, 0, 0.5], ["Te", "2f", 0.5, 0.5, 0.21]], "relaxed_in": "r²SCAN", "starting_structure": "a calculated one, made by putting other elements into a structure from the Materials Project or the Crystallography Open Database and relaxing it with the learned potential PET-OMat", "slab": {"atoms": 64, "thickness_A": 20.3, "surface_cell": {"a": 5.62, "b": 12.87, "gamma": 90.0}}}, "values": {"surface_energy_J_per_m2": null, "ionisation_energy_eV": null, "electron_affinity_eV": null}, "ground_state": {"method": "r²SCAN", "program": "dft", "energy_above_hull_meV_per_atom": 330, "magnetic_order": "antiferromagnetic"}, "notes_on_the_results": {"notes": ["More than 3.5 Å below the face, neighbouring atoms move 2.0 Å against each other as the slab relaxes, so it may no longer be a piece of this crystal. The relaxed slab lies lower in energy than the crystal. So its figures are unreliable, and none is given as a value.", "The remaining notes are on the crystal's structure and ground state.", "Without a U, the gap in r²SCAN of a compound with moments on an open d shell can be several times too narrow."], "on_the_method": {"known_error": "None applies, since it gives no value."}}, "run_times": {"this_property": ["The learned potential PET-OMat, first guess at the structure, which DFT may not use (16 atoms): 8 s on 4 vCPUs (Intel Xeon).", "The learned potential PET-OMat, screening and relaxations of candidate slabs, 5 runs: from 86 s (at most 96 atoms, 1 face) to 5.6 min (at most 96 atoms, 11 faces) on 16 vCPUs (AMD EPYC), summing to 12 min.", "r²SCAN relaxation in a fixed cell, 5 runs (spin-polarised, cell with vacuum): from 4.0 min (48 atoms, 6 k-points, 18 steps) to 31 min (80 atoms, 6 k-points, 19 steps) on 16 vCPUs, summing to 73 min.", "r²SCAN relaxation in a fixed cell (16 atoms, 16 k-points, spin-polarised, cell with vacuum, 9 steps): 5.5 min on 4 vCPUs (Intel Xeon Platinum 8488C).", "r²SCAN single point, 10 runs (spin-polarised): from 68 s (16 atoms, 600 k-points) to 20 min (80 atoms, 35 k-points, cell with vacuum) on 16 vCPUs, summing to 78 min.", "r²SCAN single point, 5 runs (16 atoms, spin-polarised): from 38 s (75 k-points) to 3.8 min (25 k-points, cell with vacuum) on 4 vCPUs, summing to 10 min.", "r²SCAN single point (48 atoms, 12 k-points, spin-polarised, cell with vacuum): 13 s on one H100 GPU.", "r²SCAN single point with band energies, 4 runs (spin-polarised): from 30 s (16 atoms, 75 k-points, bands at 1 k-point) to 23 min (80 atoms, 12 k-points, bands at 17 k-points, cell with vacuum) on 16 vCPUs (Intel Xeon), summing to 45 min.", "r²SCAN single point with band energies (16 atoms, 18 k-points, bands at 1 k-point, spin-polarised): 13 s on 4 vCPUs (AMD EPYC).", "HSE06 single point with band energies (16 atoms, 18 k-points, bands at 3 k-points, spin-polarised): 96 s on 16 vCPUs (Intel Xeon).", "HSE06 single point (16 atoms, 9 k-points, spin-polarised, cell with vacuum): 4.0 min on 16 vCPUs (Intel Xeon).", "Together these used 58 vCPU-hours and 13 s of an H100.", "These runs were for 3 cuts of its faces together."]}}